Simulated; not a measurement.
{"formula": "Sr4NiSn8", "space_group": "Pmm2", "property": "Mössbauer parameters", "of": {"nucleus": "119Sn"}, "method": {"name": "r²SCAN", "program": "dft", "known_error": "In our tests its isomer shifts missed 27 measured ones by 0.12 mm/s on average, and its splittings were typically a quarter off, and too large for tin(II)."}, "notes": ["The parameters are for atoms at rest. Velocities are for the γ ray of 23.87 keV. The splitting has the sign of eQVzz, for the excited level's tabulated quadrupole moment Q of −132 mb (Stone, IAEA, INDC(NDS)-0833, 2021). A site's number counts its element's sites in the structure's order.", "The isomer shift is against CaSnO₃ or SnO₂, from the density at the nucleus by a straight line that is fitted to the measured shifts of 27 sites. How well it ranks similar crystals hasn't been tested.", "Spin–orbit coupling is left out, which can move the gradients at and beside Sn. In our tests it moved some heavy elements' by next to nothing, and Bi's in Bi₂Se₃ by over half.", "Where the asymmetry is near 1, the signs and Vzz's axis say little."], "structure": {"cell": {"a": 4.728, "b": 4.715, "c": 17.238}, "sites": [["Sr", "1a", 0, 0, 0], ["Sr", "1b", 0, 0.5, 0.4883], ["Sr", "1c", 0.5, 0, 0.175], ["Sr", "1d", 0.5, 0.5, 0.7034], ["Ni", "1a", 0, 0, 0.7998], ["Sn", "1a", 0, 0, 0.3289], ["Sn", "1a", 0, 0, 0.6505], ["Sn", "1b", 0, 0.5, 0.2034], ["Sn", "1b", 0, 0.5, 0.8597], ["Sn", "1c", 0.5, 0, 0.5476], ["Sn", "1c", 0.5, 0, 0.8552], ["Sn", "1d", 0.5, 0.5, 0.3255], ["Sn", "1d", 0.5, 0.5, 0.9833]], "relaxed_in": "r²SCAN", "starting_structure": "a calculated one from the Alexandria database"}, "values": {"sites": {"Sn1": {"isomer_shift_mm_per_s": 2.62, "quadrupole_splitting_mm_per_s": 0.82, "Vzz_1e21_V_per_m2": -9.46, "asymmetry": 0.5, "Vzz_axis": "along c"}, "Sn2": {"isomer_shift_mm_per_s": 1.97, "quadrupole_splitting_mm_per_s": -0.66, "Vzz_1e21_V_per_m2": 7.99, "asymmetry": 0.05, "Vzz_axis": "along a"}, "Sn3": {"isomer_shift_mm_per_s": 2.37, "quadrupole_splitting_mm_per_s": -0.59, "Vzz_1e21_V_per_m2": 7.03, "asymmetry": 0.34, "Vzz_axis": "along c"}, "Sn4": {"isomer_shift_mm_per_s": 2.22, "quadrupole_splitting_mm_per_s": -1.71, "Vzz_1e21_V_per_m2": 19.9, "asymmetry": 0.49, "Vzz_axis": "along a"}, "Sn5": {"isomer_shift_mm_per_s": 2.25, "quadrupole_splitting_mm_per_s": 1.26, "Vzz_1e21_V_per_m2": -14.8, "asymmetry": 0.44, "Vzz_axis": "along b"}, "Sn6": {"isomer_shift_mm_per_s": 2.22, "quadrupole_splitting_mm_per_s": -1.83, "Vzz_1e21_V_per_m2": 20.3, "asymmetry": 0.75, "Vzz_axis": "along b"}, "Sn7": {"isomer_shift_mm_per_s": 2.6, "quadrupole_splitting_mm_per_s": 0.82, "Vzz_1e21_V_per_m2": -8.85, "asymmetry": 0.87, "Vzz_axis": "along c"}, "Sn8": {"isomer_shift_mm_per_s": 2.29, "quadrupole_splitting_mm_per_s": -0.58, "Vzz_1e21_V_per_m2": 6.67, "asymmetry": 0.52, "Vzz_axis": "along c"}}, "mean_isomer_shift_mm_per_s": 2.32}, "ground_state": {"method": "r²SCAN", "program": "dft", "energy_above_hull_meV_per_atom": 132, "magnetic_order": "none"}, "notes_on_the_results": {"notes": ["By Löwdin's projections, Sn4's valence shell holds 1.45 s and 2.64 p electrons, of which the p orbital along the axis of Vzz holds 0.72 electrons, and the two across it 0.96 each on average; Sn5's valence shell holds 1.43 s and 2.80 p electrons, of which the p orbital along the axis of Vzz holds 1.10 electrons, and the two across it 0.85 each on average; Sn6's valence shell holds 1.46 s and 2.65 p electrons, of which the p orbital along the axis of Vzz holds 0.73 electrons, and the two across it 0.96 each on average. These counts move charge from anions to cations, so they compare only between sites with like neighbours, and to about 0.03 electron. In our tests such counts followed large changes of a gradient, but not always those of about 10%. In a few test crystals an s electron was worth about +3.6 mm/s of shift, and a p electron −0.4."]}, "run_times": {"this_property": ["r²SCAN single point with electric field gradients, 2 runs (13 atoms): 23 s (256 k-points) and 38 s (484 k-points) on 16 vCPUs (AMD EPYC).", "r²SCAN single point (13 atoms, 256 k-points): 26 s on 16 vCPUs (AMD EPYC).", "Together these used 23 vCPU-minutes."]}}